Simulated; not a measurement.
{"formula": "Cu3N", "space_group": "Pm-3m", "property": "the optical frequencies, with the atoms that move in each", "method": {"name": "lattice dynamics at Γ, starting from the crystal as relaxed in revTPSS", "program": "VASP 6.6.1", "run_in": "revTPSS", "as_run": ["VASP calculated the vibrations at Γ from displacements in revTPSS, for the relaxed crystal."], "in_general": "The harmonic frequencies at the zone centre of the primitive cell are calculated in the ground state's own method and magnetic order, for a metal or an insulator. They leave out the longitudinal shift, anharmonicity and the rest of the zone, so they can't show that a crystal is stable. Against 15 or more crystals' measurements, r²SCAN's and HSE06's highest frequency was typically 2 or 3% off, more if soft. Our DFT code gives the force constants, or VASP the forces on displaced atoms, from which our own scripts take them. The scripts impose the crystal's symmetry and the acoustic sum rule, and find the modes."}, "notes": ["VASP calculated the vibrations at Γ from displacements in revTPSS, for the relaxed crystal."], "structure": {"cell": {"a": 3.779}, "sites": [["Cu", "3c", 0, 0.5, 0.5], ["N", "1b", 0.5, 0.5, 0.5]], "relaxed_in": "revTPSS", "starting_structure": "a measured one from the Crystallography Open Database"}, "values": {"lowest_optical_vibration_at_Γ_in_cm⁻¹": 93, "highest_vibration_at_Γ_without_the_longitudinal_shift_in_cm⁻¹": 679}, "notes_on_the_results": {"notes": ["Optical vibrations at Γ in cm⁻¹, each with the element that has the largest share of its kinetic energy: 93 (×3, 100% Cu), 147 (×3, 88% Cu), 679 (×3, 81% N).", "Each element's frequency in cm⁻¹, if one of its atoms moved in every primitive cell, all in step, with the other atoms held, as a root mean square over sites and directions: Cu 194 and N 615. That leaves out the forces between an atom and its own copies, the nearest 3.8 Å away, so an atom that moved alone could be far faster. The root mean square of all the frequencies at Γ, with the three acoustic ones as zero, is 350 cm⁻¹."]}, "run_times": {"this_calculation": ["VASP, revTPSS forces in one displaced cell for Γ phonons, 3 runs (4 atoms, 3,456 k-points): 69 s to 1.9 min each on 16 vCPUs (AMD EPYC), summing to 4.2 min."]}}